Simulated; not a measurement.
{"formula": "BaCe2ZnS5", "space_group": "I4/mcm", "property": "phonon spectrum", "method": {"name": "harmonic phonons by finite displacements in r²SCAN", "program": "The DFT code for the forces and phonopy 4.13 for the interpolation, with our own scripts for the force constants and sums", "known_error": "Our tests against measurement had no spectrum whose electrons changed their state."}, "notes": ["Wavevectors q are in the reciprocal axes of the conventional cell.", "The remaining notes are on the crystal's structure and ground state.", "r²SCAN leaves the 4f electron of trivalent Ce at the Fermi level, which can make an insulator a metal. A partly filled 4f shell has several states in r²SCAN, and a calculation can end in one that is up to 0.1 eV per atom above the lowest.", "Beside the open 4f shell of trivalent Ce, Eu or Yb, the gap in r²SCAN usually opens at the 4f levels, and was 4 to 8 times too narrow in our tests on five oxides.", "r²SCAN can choose the wrong magnetic order, or give one to a crystal that really has none."], "caution": "Some of these results are doubtful; see the notes after them.", "structure": {"cell": {"a": 7.925, "c": 13.652}, "sites": [["Ba", "4a", 0, 0, 0.25], ["Ce", "8h", 0.1625, 0.6625, 0], ["Zn", "4b", 0, 0.5, 0.25], ["S", "4c", 0, 0, 0], ["S", "16l", 0.15, 0.65, 0.3643]], "relaxed_in": "r²SCAN", "starting_structure": "a measured one from the Crystallography Open Database"}, "values": {"has_imaginary_modes": null, "highest_frequency_cm-1": null, "mean_frequency_cm-1": null, "zero_point_energy_meV_per_atom": null, "vibrational_entropy_J_per_K_mol_atoms": null, "isochoric_heat_capacity_J_per_K_mol_atoms": null}, "ground_state": {"method": "r²SCAN", "program": "dft", "energy_above_hull_meV_per_atom": 3, "magnetic_order": "ferromagnetic", "kind_of_order_is_decided_in_this_method": false}, "notes_on_the_results": {"notes": ["The spectrum isn't settled, since shifts of the atoms by about 0.003 Å changed the energy or the moments by more than harmonic forces allow.", "So the following numbers, which the forces give all the same, don't count as values. They may be far off, and show neither that the crystal is stable nor that it would distort. They were found by frozen waves at 5 distinct wavevectors, interpolated by phonopy from a superlattice that is at least 15 Å across. Its magnetic state has less symmetry than its space group, as has any distortion that comes with it, which can split modes, and where it makes two kinds of one named point, the softer is listed. The lowest mode is 42 cm⁻¹ at q = (1/2, 0, 1/2).", "At Γ the optical modes are at 65, 67, 68, 75, 76, 77, 77, 78, 78, 88, 95, 96, 103, 115, 116, 118, 120, 120, 123, 124, 125, 133, 135, 148, 151, 152, 153, 154, 157, 157, 161, 167, 175, 179, 182, 187, 195, 205, 215, 216, 216, 234, 250, 309, 310, 337, 338, 354, 365, 369 and 373 cm⁻¹. That is without the field of a longitudinal wave, with which the highest is 383 cm⁻¹. The whole spectrum's top is 385 cm⁻¹.", "On the zone's boundary, where a wave doubles the cell, the lowest mode at each point is 42 cm⁻¹ at q = (1/2, 0, 1/2), 50 cm⁻¹ at q = (0, 0, 1) and 60 cm⁻¹ at q = (1/2, 1/2, 0). The softest has 53% of its kinetic energy on Ce, 22% on Ba, 13% on S and 13% on Zn, and moves the atoms mostly perpendicular to c.", "With every imaginary mode taken as a real one of the same size, the sums over the zone give a mean frequency of 165 cm⁻¹, a zero-point energy of 30.7 meV per atom, and at 298 K an entropy of 35.3 and a heat capacity of 23.4 J/(K·mol of atoms). The lowest gap in the spectrum runs from 259 to 308 cm⁻¹.", "The remaining notes are on the crystal's structure and ground state.", "The magnetic order is undecided, since the lowest states are too close to rank with confidence.", "The gap depends on the order: in r²SCAN and on the same k-points, another state, with opposed spins and no net moment, has a gap that is 0.16 eV wider.", "A distortion to a lower symmetry strains the crystal by up to 0.3% and shifts atoms by up to 0.05 Å, which is averaged out in the structure that is given."]}, "run_times": {"this_property": ["r²SCAN single point, 45 runs (spin-polarised): from 2.8 min (18 atoms, 128 k-points) to 52 min (36 atoms, 64 k-points) on 16 vCPUs (AMD EPYC), summing to 24 h.", "r²SCAN single point, 28 runs (36 atoms, 64 k-points, spin-polarised): 19 min to 2.0 h each on 32 vCPUs, summing to 33 h.", "r²SCAN single point, with its SCF unconverged, 76 runs (spin-polarised): from 12 min (18 atoms, 128 k-points) to 76 min (36 atoms, 64 k-points) on 16 vCPUs (AMD EPYC), summing to 53 h.", "r²SCAN single point, stopped by an error (18 atoms, 128 k-points, spin-polarised): 31 min on 16 vCPUs (AMD EPYC).", "PBEsol+U single point, 4 runs (18 atoms, spin-polarised): from 22 s (16 k-points, light settings) to 2.1 min (3×3×3 k-mesh) on 4 vCPUs (AMD EPYC), summing to 3.7 min.", "PBEsol+U search for the lowest filling of the orbitals, 2 runs (18 atoms, 2×2×2 k-mesh, spin-polarised, light settings): 94 s to 2.7 min each on 4 vCPUs (AMD EPYC).", "PBEsol+U relaxation, 2 runs (18 atoms, spin-polarised): 2.1 min (5×5×5 k-mesh, 2 steps) and 3.2 min (3×3×3 k-mesh, 12 steps) on 16 vCPUs (AMD EPYC).", "PBEsol+U single point with band energies, 2 runs (18 atoms, 5×5×5 k-mesh, spin-polarised): 25 s (bands at 8 k-points) and 36 s (bands at 31 k-points) on 16 vCPUs (AMD EPYC).", "PBEsol+U DFPT permittivity and Born charges with their ground state (18 atoms, 72 k-points, 288-point k-mesh for the field's response in a reduced basis, spin-polarised): 9.3 min on 16 vCPUs (AMD EPYC).", "phonopy, phonon spectrum and thermal properties from given force constants (18 atoms): 5 s on 4 vCPUs (AMD EPYC).", "Together these used 2293 vCPU-hours."]}}